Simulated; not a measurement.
{"formula": "LuBO3", "space_group": "R-3c", "property": "electric field gradients and quadrupole couplings", "method": {"name": "r²SCAN", "program": "dft", "known_error": "In our tests on 74 crystals, 83 quadrupole couplings of various elements lay typically 10% from the measured ones, and within 25% four times in five, though small ones can be far off."}, "notes": ["The gradients are for atoms at rest. Vzz is the tensor's principal value of largest size. A coupling is the size of eQVzz/h, for the isotope's tabulated quadrupole moment Q (Stone, IAEA, INDC(NDS)-0833, 2021).", "Spin–orbit coupling is left out, which can move the gradients at and beside Lu. In our tests it moved some heavy elements' by next to nothing, and Bi's in Bi₂Se₃ by over half.", "The remaining notes are on the crystal's structure and ground state.", "A real form can lie above another if it is made at high pressure or temperature. DFT can also misrank two forms, as r²SCAN puts rutile above anatase, and hcp Co above bcc.", "The gap in r²SCAN is typically 20 to 30% too narrow, by our tests."], "caution": "Some of these results are doubtful; see the notes after them.", "structure": {"cell": {"a": 4.915, "c": 16.156}, "sites": [["Lu", "6b", 0, 0, 0], ["B", "6a", 0, 0, 0.25], ["O", "18e", 0.2804, 0, 0.25]], "relaxed_in": "r²SCAN", "starting_structure": "a measured one from the Crystallography Open Database"}, "values": {"sites": {"Lu": {"Vzz_1e21_V_per_m2": -10.5, "asymmetry": 0.0, "isotope": "175Lu", "quadrupole_coupling_size_MHz": 886, "highest_NQR_line_MHz": 190}, "B": {"Vzz_1e21_V_per_m2": 2.74, "asymmetry": 0.0, "Vzz_axis": "along c", "isotope": "11B", "quadrupole_coupling_size_MHz": 2.69, "highest_NQR_line_MHz": 1.34}, "O": {"Vzz_1e21_V_per_m2": -5.75, "asymmetry": 0.9, "isotope": "17O", "quadrupole_coupling_size_MHz": 3.56, "highest_NQR_line_MHz": 0.956}}}, "ground_state": {"method": "r²SCAN", "program": "dft", "energy_above_hull_meV_per_atom": 13, "magnetic_order": "none"}, "notes_on_the_results": {"notes": ["By Löwdin's projections, B's p orbital along the axis of Vzz holds 0.51 electrons, and the two across it 0.64 each on average. These counts move charge from anions to cations, so they compare only between sites with like neighbours, and to about 0.03 electron. In our tests an imbalance of under 0.2 electron followed the gradient poorly.", "Where the asymmetry is near 1, Vzz's sign and axis say little.", "The remaining notes are on the crystal's structure and ground state.", "The crystal lies 13 meV per atom above another structure of this formula, one built by analogy with a form of ErBO₃, in space group C2/c."]}, "run_times": {"this_property": ["r²SCAN single point with electric field gradients (10 atoms, 432 k-points): 7 s on 4 vCPUs (AMD EPYC).", "r²SCAN single point (10 atoms, 432 k-points): 10 s on 4 vCPUs (AMD EPYC).", "Together these used 68 vCPU-seconds."]}}